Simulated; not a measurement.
{"formula": "C22H36N6NiO2S4", "space_group": "P-1", "property": "effective masses", "method": {"name": "r²SCAN+rVV10 without spin–orbit coupling or phonons, as the bare bands' conductivity masses, averaged over each edge's carriers at 300 K", "program": "The DFT code and BoltzTraP2 26.3.1"}, "notes": ["A carrier's mass is the harmonic mean over directions.", "The distance to the next band is the least at one k-point, among the states within 0.1 eV of the edge.", "A density-of-states mass gives the effective density of states at 300 K, and can lie under the conductivity mass where a band isn't parabolic.", "Values are capped at 50 mₑ. A heavier mass is only rough, and the interpolation's noise can make it far too light.", "Coordinates of k are in the reciprocal axes of the conventional cell."], "caution": "The crystal's structure or ground state is in some doubt; see the notes after the results.", "structure": {"cell": {"a": 8.043, "b": 9.01, "c": 10.463, "alpha": 75.1, "beta": 64.55, "gamma": 88.66}, "sites": [["N", "2i", 0.3163, 0.6226, 0.5462], ["N", "2i", 0.4251, 0.082, 0.244], ["N", "2i", 0.4638, 0.7743, 0.0458], ["H", "2i", -0.0191, 0.229, 0.52], ["H", "2i", 0.0298, 0.2243, 0.2682], ["H", "2i", 0.0981, 0.4709, 0.5821], ["H", "2i", 0.052, 0.0427, 0.3669], ["H", "2i", 0.1019, 0.2763, 0.0454], ["H", "2i", 0.1077, 0.4919, 0.7432], ["H", "2i", 0.1581, 0.5639, 0.9648], ["H", "2i", 0.1817, 0.3515, 0.3859], ["H", "2i", 0.2147, 0.4976, 0.1142], ["H", "2i", 0.2017, 0.1666, 0.4856], ["H", "2i", 0.2634, 0.38, 0.6372], ["H", "2i", 0.2928, 0.3311, 0.8741], ["H", "2i", 0.2764, 0.7314, 0.7107], ["H", "2i", 0.4768, 0.8034, 0.5434], ["H", "2i", 0.3921, 0.5538, 0.9323], ["H", "2i", 0.4158, 0.7119, 0.1576], ["H", "2i", 0.4629, 0.7837, 0.3511], ["H", "2i", 0.4715, 0.6224, 0.6642], ["Ni", "1a", 0, 0, 0], ["C", "2i", 0.1159, 0.1619, 0.3166], ["C", "2i", 0.1203, 0.2318, 0.4337], ["C", "2i", 0.1897, 0.4833, 0.6316], ["C", "2i", 0.244, 0.3309, 0.9891], ["C", "2i", 0.2521, 0.4961, 1.001], ["C", "2i", 0.306, 0.1602, 0.1986], ["C", "2i", 0.3405, 0.8506, 0.0058], ["C", "2i", 0.3893, 0.6989, 0.6207], ["C", "2i", 0.3599, 0.2345, 0.0511], ["C", "2i", 0.3714, 0.6753, 0.402], ["C", "2i", 0.4037, 0.924, 0.853], ["O", "2i", 0.3264, 0.6102, 0.3284], ["S", "2i", 0.1195, 0.8558, 0.1306], ["S", "2i", 0.2459, 0.0187, 0.7977]], "relaxed_in": "r²SCAN+rVV10", "starting_structure": "a measured one from the Crystallography Open Database"}, "values": {"electron_mass_mₑ": 12, "electron_masses_by_direction_mₑ": {"at 9° from [1−10]": 4.9, "at 17° from [11−1]": 29, "at 7° from c": "over 50"}, "electron_density_of_states_mass_mₑ": 8.6, "effective_density_of_conduction_states_at_300_K_per_cm3": 6.3e+20, "conduction_bottom_at": "zone-boundary point k = (0, 0.5, 0.5)", "distance_to_the_next_conduction_band_eV": 0.16, "hole_mass_mₑ": 5.1, "hole_masses_by_direction_mₑ": {"along a": 1.8, "at 19° from [1−1−1]": "over 50", "at 21° from [11−1]": "over 50"}, "hole_density_of_states_mass_mₑ": 6.7, "effective_density_of_valence_states_at_300_K_per_cm3": 4.4e+20, "valence_top_at": "zone-boundary point k = (0.5, 0, 0.5)", "distance_to_the_next_valence_band_eV": 0.47}, "ground_state": {"method": "r²SCAN+rVV10", "program": "dft", "energy_above_hull_meV_per_atom": 136, "magnetic_order": "none"}, "notes_on_the_results": {"notes": ["Electrons, whose edge lies at the zone-boundary point k = (0, 0.5, 0.5): 4.93 mₑ at 9° from [1−10], 29.1 at 17° from [11−1] and 110 at 7° from c, with a harmonic mean of 12.2. Their density-of-states mass, with all bands and valleys, is 8.58 mₑ. At the edge's own wavevector, the next band lies 0.31 eV higher. Among the states within 0.1 eV of the edge, that vertical distance falls to about 0.16 eV.", "Holes, whose edge lies at the zone-boundary point k = (0.5, 0, 0.5): 1.77 mₑ along a, 71 at 19° from [1−1−1] and 120 at 21° from [11−1], with a harmonic mean of 5.12. Their density-of-states mass, with all bands and valleys, is 6.71 mₑ. At the edge's own wavevector, the next band lies 0.55 eV lower. Among the states within 0.1 eV of the edge, that vertical distance falls to about 0.47 eV.", "The remaining notes are on the crystal's structure and ground state.", "The crystal's relaxation moved far from the starting structure.", "Its volume ends 6% smaller than in the measured structure from which it began. The calculation leaves out thermal and zero-point expansion.", "In our tests on crystals of molecules, so narrow a gap in r²SCAN+rVV10 was typically 40 to 50% narrower than HSE06's."], "on_the_method": {"known_error": "We have no test on crystals of molecules or on bands as narrow as its electrons' and holes', whose masses depend strongly on the functional, and whose real carriers often hop as small polarons."}}, "run_times": {"this_property": ["r²SCAN+rVV10 single point with band energies, 4 runs (71 atoms, 18 k-points): from 39 s (bands at 50 k-points) to 2.1 min (bands at 320 k-points) on 16 vCPUs (Intel Xeon), summing to 6.3 min.", "BoltzTraP2, band interpolation and Boltzmann transport (71 atoms, 4 bands, 309 irreducible k-points): 2 s on 4 vCPUs (Intel Xeon).", "Together these used 1.7 vCPU-hours."]}}